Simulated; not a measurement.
{"formula": "LaPdTl", "space_group": "P-62m", "property": "optical response and colour of a metal", "method": {"name": "r²SCAN", "program": "dft", "known_error": "In our tests on 21 metals, its reflectance near 633 nm missed the measured one by 4 percentage points in the median, but by 19 to 28 in copper, TiN and AuAl₂, and in an earlier test by 38 in VN."}, "notes": ["The spectrum is that of independent particles, without local fields or spin–orbit coupling. The free electrons' damping isn't calculated, but taken as 0.1 eV. The transitions between bands are smeared by 0.1 eV, and their lifetimes, which would smooth peaks and dips, are left out.", "A reflectance is a flat surface's at normal incidence, and the colour is that of its mirror reflection in daylight. They and ε are means over polarisations. The film is free-standing and has that mean ε, and the sunlight is AM1.5G. The sphere is far smaller than the wavelength, and a value for a range is a mean over photon energy. The dip is the lowest clear local minimum from 390 to 750 nm, and its place is only rough.", "r²SCAN misplaces the f levels of La, so the transitions from or to them are unreliable.", "The lowest plasmon is taken as the first energy at which ε₁ rises through zero with an ε₂ under 2, or under 5 if that zero is sharp. The strongest peak of energy loss can lie far higher. Over 8 eV ε₁ often grazes zero, so the plasmon can be many eV wide, and another zero could have counted. Its energy hasn't been tested against measurement."], "values": {"unscreened_plasma_energy_of_free_electrons_eV": 3.24, "least_unscreened_plasma_energy_over_polarisations_eV": 2.79, "polarisation_of_plasmon_and_onset": "along c", "lowest_plasmon_eV": 10.6, "interband_onset_eV": null, "reflectance_percent": {"450 nm": 43, "550 nm": 52, "633 nm": 56, "650 nm": 56}, "permittivity_at_633_nm": {"ε1": -3.3, "ε2": 19}, "dip_in_reflectance": {"wavelength_nm": 440, "reflectance_percent": 42}, "interband_ε2": {"0.5 eV": 56, "0.75 eV": 33, "1 eV": 28, "1.25 eV": 29, "1.5 eV": 26, "2 eV": 18, "3 eV": 13, "5 eV": 7.8}, "plasmonic_quality_−ε1/ε2_at_633_nm": 0.18, "colour_CIELAB": {"L*": 77, "a*": 1, "b*": 9, "C*": 9}, "sunlight_absorbed_by_an_opaque_piece_percent": 44, "daylight_through_a_10_nm_film_percent": 29, "width_of_hyperbolic_range_eV": 0.0, "absorption_of_a_small_sphere_in_water_um2_per_um3": {"400 to 700 nm": 17, "700 to 1350 nm": 5.3}, "mean_interband_ε2_from_800_to_2500_nm": 32}, "structure": {"cell": {"a": 7.977, "c": 4.021}, "sites": [["La", "3f", 0.409, 0, 0], ["Pd", "1a", 0, 0, 0], ["Pd", "2d", "1/3", "2/3", 0.5], ["Tl", "3g", 0.7428, 0, 0.5]], "relaxed_in": "r²SCAN", "starting_structure": "a measured one from the Crystallography Open Database"}, "ground_state": {"method": "r²SCAN", "program": "dft", "energy_above_hull_meV_per_atom": 0, "magnetic_order": "none"}, "notes_on_the_results": {"notes": ["The free electrons' plasma energy is 3.24 eV (2.8 across c and 4.0 along c). The plasmon is given for light polarised along c, where the crystal conducts best. That polarisation's ε₁ first rises through zero at 1.18 eV, but with an ε₂ of 23 that is too damped to count as a plasmon. The lowest zero that is sharp, or has little loss, is the plasmon at 10.60 eV.", "Up to 8 eV, the mean ε₂ of the transitions between bands has a local peak of 15 at 3.2 eV. For light polarised along c, the ε₂ of the transitions between bands is already over 1 at 0.3 eV, the lowest energy that is looked at, so no onset is given. A clear window, in which it stays under 1 just above the plasmon, is looked for only where the plasmon lies under 5 eV.", "At 633 nm, depending on the polarisation, it reflects 59% across c and 50% along c, a contrast of 8 points by the unrounded values.", "The absorption of a small sphere of it in water has no strong, clear peak between 0.5 and 5 eV, but rises to 69 μm² per μm³ by 5 eV. The sphere's plasmon needs ε₁ near −3.5 and a small ε₂.", "From 2.38 eV to 2.69 eV, ε₁ is negative for one polarisation and positive for another, and that is the widest of several such stretches. But to count as hyperbolic it has to be larger in size than ε₂ in both, and no such range is 0.05 eV wide. Within that stretch it comes nearest at 2.50 eV, where ε is −1.2 + 12i across c and 1.2 + 12i along c."]}, "run_times": {"this_property": ["r²SCAN single point with independent-particle optics (9 atoms, 396 k-points, 113 empty bands): 78 min on 4 vCPUs (AMD EPYC)."]}}